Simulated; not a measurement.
{"formula": "Ba6Bi2Te3O18", "space_group": "Immm", "property": "surface energy and band edges", "of": {"face": "(1 1 0)", "termination": "half a plane of Bi, with 2 Ba at 1.14 Å beneath it as cut"}, "method": {"name": "r²SCAN on a slab", "program": "dft"}, "notes": ["The cut leaves half of one plane on each side, and a face that ends in a whole plane can have very different values.", "The cut breaks 19.1 Ba–O (2.79 to 3.19 Å) and 6.4 Bi–O (2.29 to 2.30 Å) bonds per nm², for the two new faces together.", "The slab is bare and stoichiometric. A learned potential (PET-OMat) chose its cut and starting positions, from which r²SCAN relaxed it, with its middle held.", "The values leave out spin–orbit coupling.", "The remaining notes are on the crystal's structure and ground state.", "With spin–orbit coupling a gap in r²SCAN is usually too narrow, so it needn't be nearer the real one than the gap without."], "caution": "Some of these results are doubtful; see the notes after them.", "values": {"surface_energy_J_per_m2": null, "ionisation_energy_eV": null, "electron_affinity_eV": null}, "structure": {"cell": {"a": 6.003, "b": 8.519, "c": 18.053}, "sites": [["Ba", "4g", 0, 0.2776, 0], ["Ba", "8l", 0, 0.2329, 0.3467], ["Bi", "4i", 0, 0, 0.1664], ["Te", "2b", 0, 0.5, 0.5], ["Te", "4j", 0.5, 0, 0.3314], ["O", "4h", 0, 0.278, 0.5], ["O", "8l", 0, 0.2699, 0.1685], ["O", "8m", 0.2699, 0, 0.0771], ["O", "8m", 0.2713, 0, 0.2555], ["O", "8m", 0.275, 0, 0.4058]], "relaxed_in": "r²SCAN", "starting_structure": "a calculated one from the Materials Project", "slab": {"atoms": 145, "thickness_A": 24.5, "surface_cell": {"a": 10.42, "b": 10.42, "gamma": 120.0}}}, "ground_state": {"method": "r²SCAN", "program": "dft", "energy_above_hull_meV_per_atom": 0, "magnetic_order": "none"}, "notes_on_the_results": {"notes": ["More than 3.5 Å below the face, neighbouring atoms move 0.5 Å against each other as the slab relaxes, so it may no longer be a piece of this crystal. So its figures are unreliable, and none is given as a value.", "The remaining notes are on the crystal's structure and ground state.", "Without spin–orbit coupling, a wide gap in r²SCAN of an oxide of Bi is typically within about 10% of the measured edge of absorption."], "on_the_method": {"known_error": "None applies, since it gives no value."}}, "run_times": {"this_property": ["The learned potential PET-OMat, first guess at the structure, which DFT may not use (29 atoms): 12 s on 4 vCPUs (AMD EPYC).", "The learned potential PET-OMat, screening and relaxations of candidate slabs, 3 runs (at most 128 atoms): from 3.2 min (1 face) to 19 min (14 faces) on 16 vCPUs (AMD EPYC), summing to 30 min.", "r²SCAN relaxation in a fixed cell, 6 runs (cell with vacuum): from 28 s (58 atoms, 6 k-points, 7 steps) to 4.6 min (145 atoms, 4 k-points, 7 steps) on 16 vCPUs (Intel Xeon), summing to 9.9 min.", "r²SCAN single point, 7 runs (cell with vacuum): from 29 s (58 atoms, 4 k-points) to 3.1 min (145 atoms, 4 k-points) on 16 vCPUs (Intel Xeon), summing to 8.7 min.", "r²SCAN single point, 4 runs: from 44 s (29 atoms, 20 k-points) to 77 s (29 atoms, 32 k-points) on 4 vCPUs (Intel Xeon), summing to 3.9 min.", "r²SCAN single point with band energies, 3 runs (cell with vacuum): from 1.9 min (87 atoms, 12 k-points, bands at 16 k-points) to 8.5 min (145 atoms, 4 k-points, bands at 14 k-points) on 16 vCPUs, summing to 12 min.", "r²SCAN single point with band energies, 2 runs (29 atoms, bands at 1 k-point): 18 s (16 k-points) and 29 s (32 k-points) on 4 vCPUs (Intel Xeon).", "HSE06 single point with band energies (29 atoms, 32 k-points, bands at 3 k-points): 82 s on 16 vCPUs (Intel Xeon).", "HSE06 single point, 2 runs (58 atoms, 4 k-points, cell with vacuum): 78 s to 2.0 min each on 16 vCPUs (Intel Xeon).", "Together these used 18 vCPU-hours.", "These runs were for 3 cuts of its faces together."]}}